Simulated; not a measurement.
{"formula": "AcZn2VN4", "space_group": "I-42m", "property": "electric field gradients and quadrupole couplings", "method": {"name": "r²SCAN", "program": "dft", "known_error": "In our tests on 74 crystals, 83 quadrupole couplings of various elements lay typically 10% from the measured ones, and within 25% four times in five, though small ones can be far off."}, "notes": ["The gradients are for atoms at rest. Vzz is the tensor's principal value of largest size. A coupling is the size of eQVzz/h, for the isotope's tabulated quadrupole moment Q (Stone, IAEA, INDC(NDS)-0833, 2021).", "We haven't compared a gradient at Ac with measurement, so the known error doesn't cover it.", "The values leave out spin–orbit coupling.", "The remaining notes are on the crystal's structure and ground state.", "The gap in r²SCAN is typically 20 to 30% too narrow, by our tests."], "values": {"sites": {"Zn": {"Vzz_1e21_V_per_m2": 9.38, "asymmetry": 0.0, "isotope": "67Zn", "quadrupole_coupling_size_MHz": 27.7, "highest_NQR_line_MHz": 8.3}, "Ac": {"Vzz_1e21_V_per_m2": 9.7, "asymmetry": 0.0}, "V": {"Vzz_1e21_V_per_m2": -4.34, "asymmetry": 0.0, "Vzz_axis": "along c", "isotope": "51V", "quadrupole_coupling_size_MHz": 5.45, "highest_NQR_line_MHz": 1.17}, "N": {"Vzz_1e21_V_per_m2": 3.48, "asymmetry": 0.64, "isotope": "14N", "quadrupole_coupling_size_MHz": 1.72, "highest_NQR_line_MHz": 1.56}}}, "structure": {"cell": {"a": 5.37, "c": 7.349}, "sites": [["Zn", "4d", 0, 0.5, 0.25], ["Ac", "2a", 0, 0, 0], ["V", "2b", 0, 0, 0.5], ["N", "8i", 0.1922, 0.1922, 0.3526]], "relaxed_in": "r²SCAN", "starting_structure": "a calculated one from the Alexandria database"}, "ground_state": {"method": "r²SCAN", "program": "dft", "energy_above_hull_meV_per_atom": 0, "magnetic_order": "none"}, "notes_on_the_results": {"notes": ["By Löwdin's projections, V's d orbitals hold 3.46 electrons, and dxy + dx²−y² − (dxz + dyz)/2 − dz² is −0.11, with z along the axis of Vzz. These counts move charge from anions to cations, so they compare only between sites with like neighbours, and to about 0.03 electron. A positive imbalance makes Vzz more positive, but uneven p orbitals, which aren't counted, often outweigh it."]}, "run_times": {"this_property": ["r²SCAN single point with electric field gradients (8 atoms, 7×7×7 k-mesh): 14 s on 4 vCPUs (Intel Xeon).", "r²SCAN single point (8 atoms, 7×7×7 k-mesh): 16 s on 4 vCPUs (Intel Xeon).", "Together these used 2.0 vCPU-minutes."]}}